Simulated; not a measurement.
{"material": "amorphous Hf₈₂Si₁₈ oxide", "family": "amorphous high-κ oxides", "design": {"base": "Hf", "second": "Si", "second_percent": 18, "third": null, "third_percent": 0, "fourth": null, "fourth_percent": 0, "nitrogen": 0}, "nominal_atomic_percent": {"Hf": 27.33, "O": 66.67, "Si": 6.0}, "method": "One cell of this glass, which learned potentials quenched from the melt and DFT then relaxed. One cell's values scatter about the glass's. Springs kept the hot anions from pairing. So fast a quench leaves more disorder than a real glass has, and the composition may really crystallise or unmix. VASP then calculated the cells in r²SCAN+rVV10 at one k-point, without spin. A cell counts as relaxed if no force is over 0.15 eV/Å. A learned potential proposes how the ions follow a strain or a field, and directions in which it slides are pinned. That can leave one cell's modulus a fifth too high. The moduli are Voigt's averages, an upper bound. Neighbours are counted within 1.32 times the cation's usual distance to its three nearest anions, and their means are over the cations. The mean bond length averages each kind of bond's median. The formation energy is from the elements' crystals and molecules, whose runs had their own cutoff and k-meshes, with no correction. The electrons' responses are plain r²SCAN's. The spectrum is of independent electrons on a finer mesh, with the empty bands raised by HSE06's shift. Tauc's line is fitted where α is 30,000 to 200,000 per cm, and no gap is given where it ends well below the cells' lowest transitions. The index is at 633 nm, from ε∞ in a finite field, with that spectrum's dispersion.", "check_against_measurements": {"summary": "Against measurements on dense films and bulk glasses of oxides and oxynitrides, this method's mean error, and its root-mean-square error in a change, were: density 1% low and 5% (45 cases); Young's modulus 18% low and 21% (29 cases); index 1% high and 3% (34 cases); dielectric constant κ 3% low and 37% (76 cases); Tauc gap 13% low and 23% (31 cases, and 1 with no value). Over amorphous materials of all sorts, they were 1% high and 2% for 50 bond lengths, and 1% high and 13% for 53 coordination numbers. No formation energy or thermal conductivity was compared.", "properties": {"density": {"bar": "met", "least_change_taken_as_resolved": "12%"}, "Young's modulus": {"bar": "missed, with an error in a change of 21% (23% among films), against a bar of 11% and 64% for predicting no change", "least_change_taken_as_resolved": "26%"}, "refractive index": {"bar": "missed, with an error in a change of 4.1% among films, against a bar of 3.5% and 19% for predicting no change", "least_change_taken_as_resolved": "7%"}, "dielectric constant κ": {"bar": "missed, with an error in a change of 37% (45% among films), against a bar of 15% and 90% for predicting no change", "least_change_taken_as_resolved": "57%"}, "Tauc gap": {"bar": "missed, with an error in a change of 23%, against a bar of 9% and 39% for predicting no change", "least_change_taken_as_resolved": "26%"}, "mean bond length": {"bar": "missed, with an error in a change of 2.7% among films, against a bar of 2% and 22% for predicting no change", "least_change_taken_as_resolved": "4%"}, "mean coordination number": {"bar": "missed, with an error in a change of 13% (15% among films), against a bar of 10% and 69% for predicting no change", "least_change_taken_as_resolved": "17%"}}}, "atoms_in_the_cell": {"Hf": 27, "O": 66, "Si": 6}, "density_g_per_cm3": 8.164, "youngs_modulus_gpa": 105.999, "mean_coordination": 5.788, "mean_bond_length_angstrom": 2.038, "formation_energy_ev_per_atom": -3.568, "bulk_modulus_gpa": 73.434, "shear_modulus_gpa": 42.082, "failures": [], "structure_from_the_learned_potential": {"cubic_cell_side_angstrom": 10.718, "positions_angstrom": {"Hf": [[6.247, 8.701, 3.226], [3.574, 8.07, 1.18], [2.969, 6.182, 3.956], [2.446, 3.127, 4.508], [4.308, 1.266, 6.26], [0.051, 1.173, 3.018], [0.902, 6.261, 0.835], [4.306, 0.489, 10.051], [6.27, 6.291, 5.91], [8.054, 10.623, 5.633], [6.106, 1.625, 2.94], [10.646, 1.716, 6.103], [3.472, 2.899, 1.425], [8.654, 8.057, 0.8], [3.119, 0.0, 3.305], [0.703, 8.973, 5.479], [5.279, 5.303, 1.466], [9.659, 3.7, 8.521], [5.888, 7.902, 9.225], [9.896, 10.501, 8.66], [10.486, 5.393, 5.785], [1.954, 8.688, 9.001], [7.41, 0.203, 0.116], [2.081, 2.388, 8.492], [3.87, 8.376, 6.093], [7.009, 1.877, 8.112], [8.975, 7.51, 7.784]], "O": [[8.972, 4.224, 5.203], [4.099, 3.483, 5.732], [6.755, 10.493, 3.936], [5.046, 7.074, 0.158], [2.359, 8.04, 4.612], [7.036, 9.171, 1.341], [8.494, 1.167, 9.377], [0.049, 8.135, 0.883], [10.247, 10.25, 1.993], [6.909, 7.276, 7.595], [4.201, 6.43, 5.491], [0.929, 10.21, 10.148], [1.257, 10.604, 4.161], [6.244, 0.616, 6.547], [10.699, 7.327, 6.422], [6.668, 5.177, 4.259], [7.097, 5.277, 0.693], [3.833, 10.213, 5.287], [5.904, 8.214, 5.179], [8.489, 9.53, 7.39], [3.426, 0.68, 8.199], [4.414, 0.959, 1.506], [2.107, 7.088, 10.197], [8.511, 4.099, 2.616], [3.792, 4.614, 0.455], [8.018, 7.562, 3.006], [3.273, 4.327, 3.075], [10.317, 6.552, 3.962], [2.918, 2.03, 10.343], [9.292, 3.792, 0.082], [0.161, 3.629, 6.913], [2.095, 8.847, 7.029], [10.606, 8.475, 8.712], [9.424, 0.924, 4.51], [1.683, 5.032, 5.049], [2.993, 4.092, 8.046], [5.422, 3.325, 2.028], [8.696, 1.466, 6.838], [4.212, 1.601, 4.141], [0.102, 10.467, 6.675], [5.997, 9.825, 9.661], [2.163, 1.888, 6.292], [0.756, 3.604, 9.716], [7.09, 2.605, 4.321], [5.113, 2.615, 7.731], [5.458, 5.179, 7.365], [7.976, 7.464, 9.77], [8.356, 6.809, 5.653], [9.377, 9.008, 4.727], [9.685, 5.587, 7.959], [9.518, 6.09, 1.053], [0.474, 2.712, 4.383], [0.183, 1.603, 8.329], [6.02, 1.541, 9.933], [7.748, 3.644, 8.216], [9.017, 9.746, 10.44], [4.435, 9.302, 2.569], [4.735, 6.826, 2.715], [3.49, 9.348, 10.293], [4.279, 8.076, 8.029], [2.154, 1.827, 2.718], [2.08, 9.638, 1.726], [0.939, 4.324, 1.428], [7.55, 1.306, 1.695], [10.711, 1.875, 1.109], [2.199, 6.865, 2.138]], "Si": [[9.036, 7.46, 4.29], [7.815, 4.034, 4.12], [4.395, 4.017, 7.255], [0.147, 3.296, 0.479], [0.624, 9.679, 0.973], [8.527, 4.791, 1.165]]}}, "structure_relaxed_by_dft": {"cubic_cell_side_angstrom": 10.712, "positions_angstrom": {"Hf": [[6.239, 8.693, 3.214], [3.564, 8.064, 1.178], [2.96, 6.191, 3.961], [2.449, 3.131, 4.507], [4.305, 1.275, 6.252], [0.039, 1.179, 3.007], [0.92, 6.245, 0.817], [4.3, 0.496, 10.05], [6.27, 6.29, 5.911], [8.044, 10.621, 5.629], [6.093, 1.613, 2.94], [10.647, 1.709, 6.087], [3.456, 2.9, 1.421], [8.661, 8.045, 0.804], [3.11, 10.706, 3.298], [0.695, 8.969, 5.466], [5.264, 5.302, 1.499], [9.64, 3.675, 8.513], [5.889, 7.883, 9.224], [9.902, 10.489, 8.656], [10.488, 5.384, 5.796], [1.991, 8.692, 8.98], [7.415, 0.196, 0.113], [2.076, 2.389, 8.479], [3.872, 8.382, 6.089], [6.999, 1.871, 8.11], [8.98, 7.505, 7.781]], "O": [[8.973, 4.217, 5.205], [4.105, 3.483, 5.735], [6.742, 10.486, 3.931], [5.052, 7.07, 0.174], [2.373, 8.061, 4.591], [7.044, 9.174, 1.346], [8.494, 1.16, 9.364], [0.06, 8.115, 0.867], [10.243, 10.231, 1.999], [6.906, 7.289, 7.581], [4.197, 6.438, 5.503], [0.945, 10.201, 10.131], [1.247, 10.606, 4.16], [6.239, 0.615, 6.545], [10.694, 7.325, 6.417], [6.666, 5.184, 4.242], [7.093, 5.298, 0.731], [3.839, 10.221, 5.278], [5.905, 8.211, 5.171], [8.488, 9.527, 7.393], [3.418, 0.673, 8.196], [4.405, 0.955, 1.504], [2.128, 7.111, 10.205], [8.53, 4.086, 2.622], [3.765, 4.635, 0.475], [8.011, 7.541, 3.002], [3.291, 4.337, 3.084], [10.334, 6.559, 3.967], [2.922, 2.045, 10.329], [9.274, 3.782, 0.082], [0.16, 3.612, 6.911], [2.09, 8.852, 6.999], [10.62, 8.465, 8.697], [9.415, 0.923, 4.501], [1.691, 5.026, 5.058], [2.98, 4.102, 8.039], [5.41, 3.315, 2.011], [8.693, 1.468, 6.837], [4.201, 1.612, 4.133], [0.086, 10.456, 6.664], [5.999, 9.81, 9.66], [2.163, 1.894, 6.288], [0.743, 3.616, 9.701], [7.073, 2.608, 4.314], [5.099, 2.612, 7.738], [5.454, 5.189, 7.378], [7.973, 7.463, 9.766], [8.357, 6.79, 5.655], [9.35, 8.999, 4.735], [9.673, 5.568, 7.938], [9.532, 6.079, 1.049], [0.476, 2.711, 4.377], [0.186, 1.597, 8.325], [6.021, 1.528, 9.931], [7.724, 3.644, 8.22], [9.033, 9.733, 10.441], [4.436, 9.31, 2.559], [4.721, 6.839, 2.736], [3.496, 9.356, 10.298], [4.251, 8.095, 8.045], [2.147, 1.826, 2.715], [2.071, 9.621, 1.731], [0.945, 4.304, 1.431], [7.546, 1.309, 1.696], [0.002, 1.857, 1.082], [2.19, 6.852, 2.141]], "Si": [[9.028, 7.446, 4.289], [7.813, 4.033, 4.119], [4.391, 4.025, 7.263], [0.139, 3.292, 0.47], [0.62, 9.668, 0.961], [8.526, 4.789, 1.174]]}}, "run_times": ["melt and quench on the learned potential PET-MAD-S 1.6 (with VASP's single points, to correct its pressure), 5 runs (99 to 102 atoms): 6,500 to 8,728 s each on 4 vCPUs (AMD EPYC).", "r²SCAN+rVV10 relaxation in VASP, 6 runs (99 to 102 atoms): 274 to 486 s each on 16 vCPUs (AMD EPYC, Intel Xeon).", "r²SCAN response to a field in VASP, 4 runs (99 atoms): 993 to 1,808 s each on 16 vCPUs (AMD EPYC, Intel Xeon).", "r²SCAN+rVV10 force constants in VASP, 4 runs (99 atoms): 430 to 773 s each on 16 vCPUs (AMD EPYC, Intel Xeon).", "r²SCAN+rVV10 elastic constants in VASP, 6 runs (99 to 102 atoms): 820 to 2,600 s each on 16 vCPUs (AMD EPYC, Intel Xeon).", "HSE06 levels in VASP, 4 runs (99 atoms): 213 to 329 s each on 16 vCPUs (AMD EPYC, Intel Xeon).", "r²SCAN optical spectrum in VASP, 4 runs (99 atoms): 717 to 900 s each on 16 vCPUs (AMD EPYC).", "melt and quench on the learned potential PET-MAD-S 1.6 (99 atoms): 7,806 s on 4 vCPUs (AMD EPYC)."]}